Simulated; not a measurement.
{"formula": "GdCu2In", "space_group": "Fm-3m", "property": "altermagnetism and spin splitting", "method": {"name": "r²SCAN", "program": "dft", "known_error": "Its classing of a given order agreed with a second analysis for all 137 antiferromagnets in our tests, so it is as sure as the calculated order and structure."}, "notes": ["The remaining notes are on the crystal's structure and ground state.", "r²SCAN can choose the wrong magnetic order in a metal."], "structure": {"cell": {"a": 6.635}, "sites": [["Gd", "4a", 0, 0, 0], ["Cu", "8c", 0.25, 0.25, 0.25], ["In", "4b", 0.5, 0.5, 0.5]], "relaxed_in": "r²SCAN", "starting_structure": "a measured one from the Crystallography Open Database"}, "values": {"is_altermagnet": false, "largest_spin_moment_within_a_sphere_μB": 7.08}, "ground_state": {"method": "r²SCAN", "program": "dft", "energy_above_hull_meV_per_atom": 41, "magnetic_order": "antiferromagnetic"}, "notes_on_the_results": {"notes": ["In the calculated order, spins are opposed in 2/3 of the Gd–Gd pairs at 4.69 Å and in 1/3 at 6.64 Å. The real crystal's pattern can be another.", "It isn't an altermagnet, since a translation takes one spin's atoms to the other's, which makes the two spins' bands the same at every k-point. None of the orders that were searched is one."]}}